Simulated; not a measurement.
{"formula": "BaHf4S8", "space_group": "R-3m", "property": "orbital make-up of the electronic states", "method": {"name": "r²SCAN+rVV10, with Löwdin's projections of the states", "program": "our DFT code", "known_error": "In our tests on 61 crystals, our DFT code and VASP agreed within 0.05 eV on a centre and 1 point on a share nine times in ten, but another choice of orbitals often changes a share by 10 to 60% of itself, and typically moves a centre by 0.1 eV, or by 0.3 for an early metal's d and 0.7 for a metal's p."}, "notes": ["Our DFT code projects the states on free atoms' orbitals, made orthogonal by Löwdin's method, and our own script averages over energy, so counts and shares are approximate.", "A shell's centre is the mean energy of the middle 80% of its filled states, over all its element's atoms, and its marks are the means around their 10% and 90% points. Its count includes its share of the bonds, so a formally empty shell has one too.", "Energies are from the Fermi level, and states are counted down to −17 eV. A shell may have gaps between its marks, so its centre is a mean and needn't be a level. Weight in a distant band can pull a mark far out, and the centre too.", "Densities of states are of both spins, and are converged to about 5%, except beside narrow peaks and in dips. Those at the Fermi level are averaged over about 0.1 eV, so beside a steep edge they take in its tail.", "The rest of the states lies in shells that aren't named, such as most elements' outer s, or in no orbital, as between the atoms. Most metals' empty p shells aren't projected on, so their neighbours' counts and shares take in part of that weight.", "The empty d shell of Ba is projected on for the shares, and not for the counts.", "The d shell of Ba is wide enough to take in part of the neighbours' states, so its weight at the Fermi level can be too high.", "These states are calculated without spin–orbit coupling, which would split Ba 5p and Hf 5d."], "structure": {"cell": {"a": 7.202, "c": 22.577}, "sites": [["Ba", "3a", 0, 0, 0], ["Hf", "3b", 0, 0, 0.5], ["Hf", "9d", 0.5, 0, 0.5], ["S", "6c", 0, 0, 0.2316], ["S", "18h", 0.1649, 0.8351, 0.566]], "relaxed_in": "r²SCAN+rVV10", "starting_structure": "a calculated one from the Alexandria database"}, "values": {"filled_shells": {"Ba 5p": {"electrons_per_atom": 6.0, "centre_eV": -14.21, "lower_mark_eV": -15.1, "upper_mark_eV": -13.2}, "Hf 5d": {"electrons_per_atom": 2.8, "centre_eV": null, "lower_mark_eV": null, "upper_mark_eV": -1.1}, "S 3p": {"electrons_per_atom": 4.7, "centre_eV": -4.33, "lower_mark_eV": -5.9, "upper_mark_eV": -2.8}}, "states_at_the_fermi_level_per_eV_per_atom": 0.32, "mean_states_per_eV_per_atom_in_ranges_from_the_fermi_level": {"−1.5 to 0 eV": 0.1, "−0.3 to 0 eV": 0.33, "0 to 0.3 eV": 0.32, "0 to 1.5 eV": 0.45}, "shares_at_the_fermi_level_percent": {"Hf 5d": 71, "S 3p": 18, "Ba 5d": 4, "the rest": 7}, "states_at_the_fermi_level_per_eV_per_atom_of_its_element": {"Ba 5d": 0.16, "Hf 5d": 0.73, "S 3p": 0.09}}, "ground_state": {"method": "r²SCAN+rVV10", "program": "our DFT code", "energy_above_hull_meV_per_atom": 12, "magnetic_order": "none"}, "notes_on_the_results": {"notes": ["Part of Hf 5d lies far down, among the s bands, which pull its lower mark down to −12.6 eV, and can pull its centre too, which comes out at −5.10 eV, so neither is given as a value.", "Within 1.5 eV of the Fermi level the density of states, per eV and atom and averaged over about 0.1 eV, is highest (0.67) at +0.75 eV. Unaveraged, it is under 0.002, as in a gap or a very light band, from about −1.94 to −0.69 eV."]}, "run_times": {"this_property": ["Our DFT code, r²SCAN+rVV10 single point with density of states, 2 runs (13 atoms, 6×6×6 k-mesh, 11×11×11 k-mesh for the density of states): 30 to 40 s each on 16 vCPUs (AMD EPYC).", "Of these, the runs added for the analysis of the shells (methods run: r²SCAN+rVV10) used 11 vCPU-minutes.", "Of these, the runs added for the analysis of the Fermi level (methods run: r²SCAN+rVV10) used 8.0 vCPU-minutes.", "A calculation may also rest on runs that weren't added for it."]}}